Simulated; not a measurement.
{"material": "amorphous Al₀.₇P₀.₃O₁.₈ on InAs", "family": "amorphous insulators on silicon, germanium and other cubic channels", "design": {"channel": "InAs", "host": "Al", "guest": "P", "share": 0.3, "nitrogen": 0}, "what": "one periodic stack of amorphous Al₀.₇P₀.₃O₁.₈ and InAs(001), with two interfaces", "formula": "Al45In48As40O127P19", "method": "A stack is periodic, with two abrupt interfaces on InAs(001), and has no native oxide, interlayer, hydrogen or fixed charge. Both of the channel's faces end in In. The insulator has just enough extra anions to take the electrons of the faces' cut bonds. The insulator was melted and quenched between the faces by the learned potential PET-MAD, with every mass set to 25 u, under restraints that keep the channel whole, its back bonds free of anions, the anions apart and the film unpolarised. Then r²SCAN relaxed it for up to about eight steps at one k-point, with the channel's inner planes held, and lined up the two sides by the potentials at their atoms. The insulator's edges are medians over 6 cells of the glass alone, which PET-MAD quenched and r²SCAN relaxed. They are from PBE0 with 1/ε∞ of exact exchange, in one snapshot of PET-MAD's zero-point and 300 K vibrations. The channel's edges are HSE06's at r²SCAN's lattice, with the valence edge raised as spin–orbit coupling raises r²SCAN's. The code is our DFT code, but for the channel's lattice and spin–orbit shift and the glass's ε∞, which are VASP's.", "check_against_measurements": {"summary": "This method failed its check, against internal photoemission from one group on 12 channels and photoemission from seven groups on silicon. Between channels, a change in the insulator's conduction edge over the channel's valence edge was 0.68 eV off (root mean square), where 0.5 was allowed and predicting no change gives 0.70. A change of insulator was 0.69 eV off for electrons, against 0.64, and 0.87 for holes, against 0.92. Without silica, both were about twice as far off as predicting no change. Against internal photoemission, the conduction edges of insulators other than silica lay 0.5 eV too low on silicon, on average, and 0.5 eV too high on germanium. Barriers for holes were 0.7 eV too high on average, and Al₂O₃'s and HfO₂'s on silicon 0.9 to 2.3 eV too high. Nine of the alloy channels weren't compared, SiGe among them. The channel's gap, which the barrier for electrons subtracts, is unchecked, as are the density, the permittivity and the bonds.", "properties": {}}, "caveats": ["The potential feels no long-range field, and it sets where the ions near the interface end up, and so the interface's dipole. Melting eight pairs again in r²SCAN moved their mean barriers by up to 0.7 eV, and the standard errors leave that out.", "A stack has a gap if r²SCAN gives it over 0.3 eV at its one k-point. The others are averaged in, and the mean is unsound if they are the majority.", "By our own rule, a cell is partly crystallised if its cations' strongest Bragg peak is over half a perfect crystal's. Glassy ones have 0.15 to 0.4 of it, and some lie between.", "The hybrid's gaps of these glasses can miss those of real films by about 2 eV either way. Silica's is 9.9 eV against a measured 8.9 (Afanas'ev and Stesmans, 2000)."], "against_photoemission": "This very pair wasn't compared. In the check's Al₂O₃ on InAs, the insulator's conduction edge over the channel's valence edge is 0.26 eV above one group's measured value, and the barrier for holes is 0.80 eV above what follows from that group's gap of the insulator. This design may miss by another amount.", "this_stack": {"electron_barrier_ev": 3.468, "hole_barrier_ev": 4.888, "r2scan_gap_at_one_k_point_ev": 1.169}, "mean_of_all_stacks": {"electron_barrier_ev": 4.582, "hole_barrier_ev": 3.776, "percent_with_a_gap": 80.0}, "partly_crystallised": false, "strongest_bragg_peak_of_the_cations": 0.128, "mean_atom_of_the_channel_faces": {"bonds_to_insulator_anions": 2.625, "bonds_to_insulator_cations": 0.625, "bonds_along_the_face": 0.0, "share_with_under_four_bonds": 0.0}, "largest_force_left_ev_angstrom": 0.068, "quench_ps": 13.8, "structure_from_learned_potential": {"lattice_angstrom": [[12.219, 0.0, 0.0], [0.0, 12.219, 0.0], [0.0, 0.0, 33.847]], "sites_fractional": [["In", 0.9693, 0.005, 0.4585], ["In", 0.2922, 0.3025, 0.4536], ["In", 0.0031, 0.479, 0.4427], ["In", 0.2662, 0.7619, 0.4488], ["In", 0.5131, 0.0066, 0.4435], ["In", 0.7627, 0.3087, 0.4544], ["In", 0.4826, 0.5128, 0.4579], ["In", 0.7493, 0.746, 0.4318], ["As", 0.1361, 0.3623, 0.4029], ["As", 0.3675, 0.1327, 0.4076], ["As", 0.1197, 0.8854, 0.4123], ["As", 0.3754, 0.6278, 0.4042], ["As", 0.6225, 0.4045, 0.4063], ["As", 0.8658, 0.1442, 0.4115], ["As", 0.6234, 0.883, 0.3947], ["As", 0.8903, 0.6181, 0.4003], ["In", 0.9969, 0.2441, 0.361], ["In", 0.2478, 0.0015, 0.3631], ["In", 0.0131, 0.7596, 0.3612], ["In", 0.2497, 0.5013, 0.3595], ["In", 0.5054, 0.2542, 0.3638], ["In", 0.7599, 0.0158, 0.3598], ["In", 0.4964, 0.748, 0.3578], ["In", 0.7526, 0.5018, 0.3582], ["As", 0.125, 0.125, 0.3159], ["As", 0.375, 0.375, 0.3159], ["As", 0.125, 0.625, 0.3159], ["As", 0.375, 0.875, 0.3159], ["As", 0.625, 0.125, 0.3159], ["As", 0.875, 0.375, 0.3159], ["As", 0.625, 0.625, 0.3159], ["As", 0.875, 0.875, 0.3159], ["In", 0.0, 0.0, 0.2707], ["In", 0.25, 0.25, 0.2707], ["In", 0.0, 0.5, 0.2707], ["In", 0.25, 0.75, 0.2707], ["In", 0.5, 0.0, 0.2707], ["In", 0.75, 0.25, 0.2707], ["In", 0.5, 0.5, 0.2707], ["In", 0.75, 0.75, 0.2707], ["As", 0.125, 0.375, 0.2256], ["As", 0.375, 0.125, 0.2256], ["As", 0.125, 0.875, 0.2256], ["As", 0.375, 0.625, 0.2256], ["As", 0.625, 0.375, 0.2256], ["As", 0.875, 0.125, 0.2256], ["As", 0.625, 0.875, 0.2256], ["As", 0.875, 0.625, 0.2256], ["In", 0.0, 0.25, 0.1805], ["In", 0.25, 0.0, 0.1805], ["In", 0.0, 0.75, 0.1805], ["In", 0.25, 0.5, 0.1805], ["In", 0.5, 0.25, 0.1805], ["In", 0.75, 0.0, 0.1805], ["In", 0.5, 0.75, 0.1805], ["In", 0.75, 0.5, 0.1805], ["As", 0.125, 0.125, 0.1354], ["As", 0.375, 0.375, 0.1354], ["As", 0.125, 0.625, 0.1354], ["As", 0.375, 0.875, 0.1354], ["As", 0.625, 0.125, 0.1354], ["As", 0.875, 0.375, 0.1354], ["As", 0.625, 0.625, 0.1354], ["As", 0.875, 0.875, 0.1354], ["In", 0.0074, 0.9944, 0.0913], ["In", 0.2601, 0.2432, 0.0897], ["In", 0.0016, 0.495, 0.0897], ["In", 0.2545, 0.7454, 0.0914], ["In", 0.4978, 0.006, 0.0884], ["In", 0.7529, 0.2472, 0.0867], ["In", 0.5029, 0.4916, 0.087], ["In", 0.7464, 0.7529, 0.0925], ["As", 0.1272, 0.3637, 0.0454], ["As", 0.397, 0.1462, 0.0417], ["As", 0.1363, 0.8714, 0.0472], ["As", 0.3754, 0.6206, 0.0434], ["As", 0.6336, 0.3809, 0.0331], ["As", 0.8961, 0.1273, 0.0457], ["As", 0.6242, 0.8705, 0.0462], ["As", 0.8821, 0.6385, 0.0506], ["In", 0.0562, 0.206, 0.9957], ["In", 0.2794, 0.9938, 0.0087], ["In", 0.0027, 0.7578, 0.0022], ["In", 0.216, 0.525, 0.0049], ["In", 0.5334, 0.2962, 0.969], ["In", 0.79, 0.9702, 0.0125], ["In", 0.5012, 0.743, 0.9981], ["In", 0.7727, 0.5259, 0.9992], ["O", 0.0909, 0.6268, 0.9767], ["O", 0.1576, 0.0141, 0.8916], ["P", 0.2836, 0.7615, 0.6806], ["Al", 0.4723, 0.4018, 0.8927], ["O", 0.3923, 0.8565, 0.7835], ["O", 0.9559, 0.3989, 0.5658], ["O", 0.6528, 0.008, 0.8793], ["O", 0.1431, 0.1161, 0.7714], ["Al", 0.9398, 0.4812, 0.5243], ["P", 0.7433, 0.9796, 0.6238], ["P", 0.7123, 0.679, 0.9369], ["O", 0.5442, 0.1382, 0.942], ["O", 0.3887, 0.8721, 0.9866], ["Al", 0.5594, 0.14, 0.7463], ["P", 0.5069, 0.6263, 0.5508], ["O", 0.4761, 0.0272, 0.7529], ["Al", 0.0872, 0.5465, 0.9335], ["O", 0.4701, 0.3261, 0.4667], ["Al", 0.7795, 0.9097, 0.5014], ["Al", 0.5669, 0.8955, 0.8628], ["Al", 0.2171, 0.5312, 0.5083], ["P", 0.4967, 0.9199, 0.776], ["O", 0.5917, 0.1529, 0.4608], ["O", 0.3381, 0.2194, 0.7347], ["O", 0.182, 0.2314, 0.9467], ["O", 0.3266, 0.3678, 0.7794], ["O", 0.9551, 0.2555, 0.9493], ["Al", 0.0664, 0.7501, 0.6374], ["Al", 0.7315, 0.5659, 0.6777], ["Al", 0.2276, 0.2409, 0.7752], ["O", 0.8716, 0.972, 0.8876], ["O", 0.8329, 0.3109, 0.7652], ["Al", 0.3944, 0.1891, 0.6864], ["Al", 0.3895, 0.862, 0.5286], ["P", 0.9168, 0.3741, 0.9484], ["Al", 0.8599, 0.3638, 0.7176], ["O", 0.5973, 0.3537, 0.9117], ["O", 0.3761, 0.303, 0.6558], ["O", 0.0509, 0.9615, 0.5629], ["P", 0.2037, 0.9021, 0.8806], ["O", 0.0981, 0.09, 0.4795], ["O", 0.2932, 0.4939, 0.6337], ["P", 0.336, 0.2441, 0.8566], ["O", 0.878, 0.419, 0.482], ["O", 0.816, 0.6124, 0.9449], ["P", 0.135, 0.6978, 0.8583], ["Al", 0.3559, 0.7709, 0.8252], ["O", 0.9548, 0.6895, 0.6722], ["O", 0.1036, 0.8226, 0.8682], ["P", 0.3759, 0.6333, 0.743], ["O", 0.198, 0.3738, 0.6918], ["Al", 0.6672, 0.0872, 0.9229], ["O", 0.6546, 0.26, 0.6369], ["O", 0.6886, 0.8185, 0.8462], ["Al", 0.6833, 0.1767, 0.6816], ["Al", 0.7476, 0.5614, 0.583], ["Al", 0.6169, 0.7154, 0.7429], ["O", 0.8484, 0.6995, 0.8308], ["P", 0.3242, 0.976, 0.6482], ["O", 0.61, 0.6776, 0.4619], ["O", 0.2949, 0.8901, 0.6811], ["O", 0.7282, 0.0542, 0.6596], ["O", 0.119, 0.3314, 0.7581], ["O", 0.6485, 0.3038, 0.5033], ["O", 0.2863, 0.1962, 0.819], ["O", 0.4374, 0.3161, 0.8515], ["O", 0.9122, 0.4225, 0.9902], ["Al", 0.8367, 0.3976, 0.8075], ["O", 0.9029, 0.8736, 0.9748], ["Al", 0.8154, 0.16, 0.7695], ["P", 0.9996, 0.967, 0.6835], ["Al", 0.4331, 0.0726, 0.9185], ["O", 0.2382, 0.9595, 0.617], ["O", 0.4492, 0.9696, 0.5497], ["O", 0.8497, 0.8636, 0.4594], ["P", 0.0196, 0.3023, 0.5826], ["O", 0.2564, 0.6891, 0.8522], ["Al", 0.9224, 0.8467, 0.7572], ["O", 0.7451, 0.0115, 0.9553], ["Al", 0.1881, 0.0903, 0.9364], ["O", 0.4395, 0.9555, 0.6339], ["O", 0.625, 0.6193, 0.5656], ["O", 0.2817, 0.8994, 0.8458], ["O", 0.8403, 0.0194, 0.5989], ["O", 0.346, 0.6488, 0.7855], ["O", 0.9167, 0.5009, 0.7917], ["O", 0.3413, 0.3203, 0.5752], ["Al", 0.9369, 0.2149, 0.6646], ["Al", 0.3866, 0.8528, 0.9352], ["Al", 0.9472, 0.6333, 0.8028], ["O", 0.8457, 0.504, 0.7048], ["P", 0.4133, 0.3207, 0.7531], ["O", 0.075, 0.6694, 0.8203], ["O", 0.4491, 0.1546, 0.5939], ["Al", 0.8462, 0.7428, 0.6409], ["O", 0.3211, 0.047, 0.9482], ["Al", 0.7269, 0.3217, 0.8925], ["O", 0.3481, 0.7112, 0.6473], ["Al", 0.554, 0.789, 0.4854], ["O", 0.0449, 0.8948, 0.6515], ["Al", 0.7858, 0.0615, 0.8625], ["O", 0.6392, 0.9008, 0.4919], ["P", 0.5463, 0.2428, 0.4887], ["O", 0.2506, 0.8584, 0.5426], ["O", 0.1208, 0.0518, 0.9802], ["O", 0.2474, 0.3134, 0.8772], ["O", 0.3693, 0.1439, 0.8809], ["O", 0.5474, 0.9559, 0.8148], ["O", 0.9458, 0.1175, 0.7485], ["O", 0.7346, 0.4229, 0.5974], ["O", 0.5354, 0.1666, 0.6945], ["O", 0.1258, 0.343, 0.6014], ["O", 0.701, 0.1421, 0.7371], ["Al", 0.3311, 0.4338, 0.6821], ["O", 0.4993, 0.6317, 0.7356], ["O", 0.5361, 0.3973, 0.6064], ["Al", 0.9125, 0.9712, 0.5575], ["O", 0.4767, 0.7655, 0.856], ["O", 0.5734, 0.8518, 0.7491], ["Al", 0.3497, 0.1944, 0.5472], ["O", 0.4931, 0.7466, 0.5322], ["O", 0.4437, 0.3886, 0.7172], ["O", 0.9518, 0.2518, 0.616], ["O", 0.2515, 0.8453, 0.9171], ["O", 0.7667, 0.8619, 0.6382], ["O", 0.6536, 0.4508, 0.6648], ["O", 0.4476, 0.5342, 0.8826], ["O", 0.7612, 0.3708, 0.8465], ["Al", 0.2942, 0.6229, 0.6075], ["O", 0.2403, 0.0951, 0.5523], ["O", 0.7358, 0.7995, 0.9281], ["O", 0.9501, 0.7011, 0.7544], ["O", 0.9602, 0.0753, 0.6664], ["Al", 0.9191, 0.7274, 0.5531], ["O", 0.2522, 0.2499, 0.5087], ["O", 0.4239, 0.6287, 0.5837], ["O", 0.0925, 0.6285, 0.8917], ["O", 0.4745, 0.1888, 0.5198], ["O", 0.241, 0.6759, 0.5036], ["P", 0.7521, 0.7657, 0.8139], ["O", 0.7495, 0.1794, 0.8953], ["O", 0.9923, 0.4452, 0.922], ["O", 0.6405, 0.9837, 0.598], ["O", 0.8348, 0.8418, 0.5444], ["O", 0.857, 0.5901, 0.5486], ["Al", 0.5003, 0.659, 0.8929], ["O", 0.3114, 0.085, 0.6688], ["O", 0.7018, 0.6811, 0.7036], ["O", 0.8035, 0.8526, 0.785], ["O", 0.3173, 0.5493, 0.7169], ["O", 0.6479, 0.6623, 0.9771], ["O", 0.397, 0.3487, 0.9361], ["O", 0.4535, 0.7256, 0.9363], ["O", 0.4706, 0.9382, 0.9044], ["O", 0.6426, 0.6361, 0.9027], ["O", 0.6837, 0.687, 0.7879], ["P", 0.1013, 0.3878, 0.7187], ["Al", 0.2536, 0.3424, 0.9287], ["O", 0.949, 0.7479, 0.6036], ["O", 0.8635, 0.0255, 0.5119], ["O", 0.332, 0.7442, 0.7219], ["O", 0.1714, 0.7089, 0.598], ["O", 0.4184, 0.8545, 0.4757], ["O", 0.8013, 0.3808, 0.931], ["Al", 0.246, 0.414, 0.5922], ["O", 0.3008, 0.4685, 0.473], ["O", 0.0919, 0.006, 0.7136], ["O", 0.9146, 0.9053, 0.7084], ["Al", 0.4423, 0.2896, 0.6103], ["O", 0.0618, 0.5063, 0.7214], ["Al", 0.1651, 0.738, 0.5441], ["O", 0.7709, 0.6221, 0.6302], ["Al", 0.1887, 0.9712, 0.569], ["Al", 0.9557, 0.6052, 0.7146], ["P", 0.0493, 0.0493, 0.7566], ["O", 0.1642, 0.7296, 0.678], ["Al", 0.1428, 0.1595, 0.5192], ["O", 0.9986, 0.3242, 0.6986], ["Al", 0.5027, 0.0207, 0.5921], ["O", 0.8043, 0.1117, 0.8155], ["O", 0.485, 0.5424, 0.5192], ["P", 0.6473, 0.3813, 0.6266], ["O", 0.0406, 0.2193, 0.55], ["O", 0.2061, 0.47, 0.9448], ["Al", 0.8302, 0.9103, 0.9307], ["O", 0.514, 0.2624, 0.7699], ["O", 0.0709, 0.5049, 0.501], ["O", 0.2349, 0.527, 0.5609], ["O", 0.0358, 0.7284, 0.5266], ["O", 0.0203, 0.9425, 0.7777], ["O", 0.8126, 0.2584, 0.686]]}, "structure_after_r2scan": {"lattice_angstrom": [[12.219, 0.0, 0.0], [0.0, 12.219, 0.0], [0.0, 0.0, 33.847]], "sites_fractional": [["In", 0.9588, 0.0003, 0.4605], ["In", 0.2886, 0.3014, 0.4552], ["In", 0.9981, 0.478, 0.4446], ["In", 0.2586, 0.7582, 0.4495], ["In", 0.5111, 0.006, 0.4453], ["In", 0.7565, 0.3053, 0.4567], ["In", 0.4793, 0.5108, 0.4602], ["In", 0.7419, 0.742, 0.434], ["As", 0.1318, 0.3611, 0.4043], ["As", 0.3655, 0.1315, 0.409], ["As", 0.1146, 0.8849, 0.4133], ["As", 0.3719, 0.6245, 0.4059], ["As", 0.6187, 0.4016, 0.4077], ["As", 0.8616, 0.1435, 0.4129], ["As", 0.6195, 0.8812, 0.396], ["As", 0.8865, 0.6184, 0.4022], ["In", 0.9942, 0.2424, 0.3615], ["In", 0.2459, 0.9991, 0.3636], ["In", 0.0107, 0.7579, 0.3617], ["In", 0.2467, 0.4988, 0.3602], ["In", 0.5034, 0.2519, 0.3641], ["In", 0.7578, 0.0134, 0.3607], ["In", 0.493, 0.745, 0.3585], ["In", 0.7504, 0.4997, 0.3592], ["As", 0.125, 0.125, 0.3159], ["As", 0.375, 0.375, 0.3159], ["As", 0.125, 0.625, 0.3159], ["As", 0.375, 0.875, 0.3159], ["As", 0.625, 0.125, 0.3159], ["As", 0.875, 0.375, 0.3159], ["As", 0.625, 0.625, 0.3159], ["As", 0.875, 0.875, 0.3159], ["In", 0.0, 0.0, 0.2707], ["In", 0.25, 0.25, 0.2707], ["In", 0.0, 0.5, 0.2707], ["In", 0.25, 0.75, 0.2707], ["In", 0.5, 0.0, 0.2707], ["In", 0.75, 0.25, 0.2707], ["In", 0.5, 0.5, 0.2707], ["In", 0.75, 0.75, 0.2707], ["As", 0.125, 0.375, 0.2256], ["As", 0.375, 0.125, 0.2256], ["As", 0.125, 0.875, 0.2256], ["As", 0.375, 0.625, 0.2256], ["As", 0.625, 0.375, 0.2256], ["As", 0.875, 0.125, 0.2256], ["As", 0.625, 0.875, 0.2256], ["As", 0.875, 0.625, 0.2256], ["In", 0.0, 0.25, 0.1805], ["In", 0.25, 0.0, 0.1805], ["In", 0.0, 0.75, 0.1805], ["In", 0.25, 0.5, 0.1805], ["In", 0.5, 0.25, 0.1805], ["In", 0.75, 0.0, 0.1805], ["In", 0.5, 0.75, 0.1805], ["In", 0.75, 0.5, 0.1805], ["As", 0.125, 0.125, 0.1354], ["As", 0.375, 0.375, 0.1354], ["As", 0.125, 0.625, 0.1354], ["As", 0.375, 0.875, 0.1354], ["As", 0.625, 0.125, 0.1354], ["As", 0.875, 0.375, 0.1354], ["As", 0.625, 0.625, 0.1354], ["As", 0.875, 0.875, 0.1354], ["In", 0.0059, 0.9949, 0.0913], ["In", 0.2608, 0.2436, 0.0892], ["In", 0.0015, 0.4943, 0.0899], ["In", 0.2552, 0.7439, 0.0914], ["In", 0.4991, 0.0057, 0.0879], ["In", 0.7511, 0.248, 0.0869], ["In", 0.5046, 0.4892, 0.0874], ["In", 0.7457, 0.7532, 0.0924], ["As", 0.1238, 0.3604, 0.0458], ["As", 0.3961, 0.1443, 0.0402], ["As", 0.132, 0.867, 0.0479], ["As", 0.3733, 0.6152, 0.0442], ["As", 0.6293, 0.3759, 0.0339], ["As", 0.8921, 0.1264, 0.046], ["As", 0.6211, 0.8674, 0.0457], ["As", 0.8794, 0.6353, 0.0508], ["In", 0.0525, 0.2015, 0.9969], ["In", 0.2751, 0.9884, 0.0101], ["In", 0.9975, 0.7552, 0.0024], ["In", 0.2115, 0.5223, 0.0059], ["In", 0.5184, 0.283, 0.9724], ["In", 0.7866, 0.9683, 0.0129], ["In", 0.497, 0.7374, 0.9989], ["In", 0.7675, 0.5209, 0.0007], ["O", 0.0845, 0.6216, 0.978], ["O", 0.1447, 0.0004, 0.8942], ["P", 0.2694, 0.7571, 0.6821], ["Al", 0.465, 0.3925, 0.895], ["O", 0.3786, 0.8506, 0.7851], ["O", 0.9411, 0.399, 0.5681], ["O", 0.6416, 0.0005, 0.88], ["O", 0.1301, 0.1103, 0.7733], ["Al", 0.9302, 0.4801, 0.5258], ["P", 0.729, 0.9743, 0.6251], ["P", 0.7057, 0.6715, 0.9378], ["O", 0.5315, 0.1285, 0.9423], ["O", 0.3833, 0.8648, 0.9881], ["Al", 0.5461, 0.1338, 0.7471], ["P", 0.4958, 0.6269, 0.553], ["O", 0.4619, 0.0217, 0.7542], ["Al", 0.0785, 0.5386, 0.9353], ["O", 0.4658, 0.3246, 0.4695], ["Al", 0.7671, 0.9096, 0.5033], ["Al", 0.5552, 0.8883, 0.8634], ["Al", 0.2091, 0.5298, 0.5103], ["P", 0.4827, 0.914, 0.7771], ["O", 0.5869, 0.1504, 0.4655], ["O", 0.3244, 0.2136, 0.7357], ["O", 0.1755, 0.223, 0.9469], ["O", 0.3152, 0.3616, 0.7809], ["O", 0.9467, 0.2471, 0.9514], ["Al", 0.0534, 0.7473, 0.6381], ["Al", 0.7196, 0.5614, 0.6786], ["Al", 0.215, 0.2355, 0.7765], ["O", 0.8608, 0.9659, 0.8882], ["O", 0.8171, 0.3059, 0.7664], ["Al", 0.3805, 0.1831, 0.6873], ["Al", 0.3759, 0.8608, 0.5295], ["P", 0.9082, 0.3655, 0.9507], ["Al", 0.8466, 0.3588, 0.7189], ["O", 0.5881, 0.3434, 0.915], ["O", 0.3617, 0.2982, 0.6575], ["O", 0.0367, 0.9583, 0.567], ["P", 0.1926, 0.8897, 0.8828], ["O", 0.0887, 0.0737, 0.4856], ["O", 0.282, 0.4906, 0.6354], ["P", 0.3227, 0.2401, 0.8582], ["O", 0.8712, 0.4175, 0.4835], ["O", 0.81, 0.6056, 0.9455], ["P", 0.1239, 0.6863, 0.8593], ["Al", 0.3448, 0.7624, 0.8265], ["O", 0.9418, 0.6851, 0.6734], ["O", 0.0926, 0.8102, 0.8706], ["P", 0.3637, 0.6282, 0.744], ["O", 0.1845, 0.3703, 0.6931], ["Al", 0.6555, 0.0791, 0.9236], ["O", 0.6414, 0.2568, 0.6383], ["O", 0.6761, 0.8109, 0.8472], ["Al", 0.6699, 0.1721, 0.6824], ["Al", 0.7356, 0.5579, 0.584], ["Al", 0.6044, 0.7108, 0.7434], ["O", 0.8356, 0.694, 0.8314], ["P", 0.3107, 0.9699, 0.6495], ["O", 0.6029, 0.6747, 0.4654], ["O", 0.2847, 0.8854, 0.6833], ["O", 0.7126, 0.0485, 0.661], ["O", 0.1067, 0.3262, 0.7594], ["O", 0.6439, 0.3046, 0.5062], ["O", 0.2726, 0.1922, 0.8208], ["O", 0.4291, 0.3047, 0.854], ["O", 0.9042, 0.4136, 0.9926], ["Al", 0.8216, 0.3916, 0.8089], ["O", 0.8966, 0.871, 0.9754], ["Al", 0.8011, 0.1547, 0.7707], ["P", 0.9847, 0.9638, 0.6849], ["Al", 0.4206, 0.0646, 0.9185], ["O", 0.2242, 0.9499, 0.6189], ["O", 0.4323, 0.9702, 0.5509], ["O", 0.8394, 0.8617, 0.4622], ["P", 0.0082, 0.3034, 0.584], ["O", 0.2451, 0.6787, 0.8527], ["Al", 0.9086, 0.842, 0.7582], ["O", 0.7336, 0.0041, 0.9563], ["Al", 0.1796, 0.0812, 0.9375], ["O", 0.4261, 0.9501, 0.6353], ["O", 0.6136, 0.6195, 0.5682], ["O", 0.2696, 0.8889, 0.8478], ["O", 0.8254, 0.0159, 0.6007], ["O", 0.3375, 0.6414, 0.7869], ["O", 0.9009, 0.495, 0.7932], ["O", 0.3272, 0.3147, 0.577], ["Al", 0.9233, 0.2119, 0.6652], ["Al", 0.3779, 0.8458, 0.9366], ["Al", 0.934, 0.6272, 0.8035], ["O", 0.8328, 0.4989, 0.706], ["P", 0.4001, 0.3147, 0.7539], ["O", 0.0619, 0.6602, 0.8215], ["O", 0.4373, 0.1499, 0.5973], ["Al", 0.8332, 0.7383, 0.6422], ["O", 0.3116, 0.0336, 0.949], ["Al", 0.7175, 0.3137, 0.8952], ["O", 0.3345, 0.7059, 0.6494], ["Al", 0.5428, 0.7869, 0.487], ["O", 0.03, 0.8912, 0.6533], ["Al", 0.7746, 0.055, 0.8634], ["O", 0.6264, 0.9003, 0.4938], ["P", 0.5416, 0.2429, 0.4922], ["O", 0.2371, 0.8575, 0.5442], ["O", 0.1149, 0.0466, 0.9824], ["O", 0.2373, 0.3152, 0.8779], ["O", 0.3469, 0.1401, 0.8843], ["O", 0.5341, 0.9495, 0.8159], ["O", 0.9329, 0.114, 0.7508], ["O", 0.7192, 0.4198, 0.5985], ["O", 0.5216, 0.1613, 0.6955], ["O", 0.1117, 0.347, 0.6039], ["O", 0.6876, 0.1369, 0.738], ["Al", 0.3179, 0.4293, 0.6833], ["O", 0.4864, 0.6284, 0.7355], ["O", 0.5206, 0.3943, 0.6089], ["Al", 0.8995, 0.9696, 0.5593], ["O", 0.466, 0.7568, 0.8569], ["O", 0.5591, 0.846, 0.7502], ["Al", 0.3406, 0.1889, 0.5488], ["O", 0.4819, 0.7467, 0.5345], ["O", 0.4311, 0.3836, 0.7185], ["O", 0.9422, 0.2473, 0.6167], ["O", 0.2421, 0.8328, 0.919], ["O", 0.7537, 0.8573, 0.6399], ["O", 0.6409, 0.4466, 0.6665], ["O", 0.4416, 0.5249, 0.8844], ["O", 0.7526, 0.3633, 0.8492], ["Al", 0.282, 0.619, 0.6083], ["O", 0.2268, 0.0955, 0.5572], ["O", 0.7281, 0.7924, 0.9298], ["O", 0.9378, 0.6965, 0.7555], ["O", 0.9452, 0.0725, 0.6683], ["Al", 0.906, 0.726, 0.5543], ["O", 0.2477, 0.239, 0.5091], ["O", 0.4135, 0.6292, 0.5862], ["O", 0.0832, 0.6154, 0.8924], ["O", 0.4707, 0.1928, 0.5246], ["O", 0.2307, 0.6744, 0.5054], ["P", 0.7389, 0.7593, 0.8144], ["O", 0.7393, 0.1714, 0.8969], ["O", 0.9834, 0.4369, 0.9247], ["O", 0.6257, 0.9764, 0.5997], ["O", 0.8217, 0.8404, 0.5464], ["O", 0.8449, 0.5881, 0.5499], ["Al", 0.4924, 0.6509, 0.8938], ["O", 0.2969, 0.0794, 0.6699], ["O", 0.6913, 0.6762, 0.705], ["O", 0.7892, 0.8468, 0.7857], ["O", 0.3048, 0.5427, 0.7189], ["O", 0.6424, 0.6544, 0.9782], ["O", 0.3872, 0.3416, 0.938], ["O", 0.4471, 0.7194, 0.9371], ["O", 0.4586, 0.9306, 0.9043], ["O", 0.6351, 0.6292, 0.9038], ["O", 0.6693, 0.681, 0.7888], ["P", 0.0879, 0.3831, 0.7201], ["Al", 0.2444, 0.3365, 0.9298], ["O", 0.9356, 0.7444, 0.605], ["O", 0.8503, 0.025, 0.5142], ["O", 0.3149, 0.738, 0.7239], ["O", 0.1589, 0.706, 0.5993], ["O", 0.4071, 0.8499, 0.4773], ["O", 0.7922, 0.3716, 0.934], ["Al", 0.2349, 0.4112, 0.5938], ["O", 0.2934, 0.4654, 0.476], ["O", 0.0775, 0.0024, 0.715], ["O", 0.8998, 0.9025, 0.71], ["Al", 0.4282, 0.2853, 0.612], ["O", 0.0475, 0.501, 0.7235], ["Al", 0.1526, 0.7367, 0.545], ["O", 0.7592, 0.6172, 0.6314], ["Al", 0.1748, 0.9691, 0.5709], ["Al", 0.9421, 0.6006, 0.7155], ["P", 0.0359, 0.0446, 0.7581], ["O", 0.1494, 0.7279, 0.6794], ["Al", 0.1346, 0.1564, 0.5215], ["O", 0.9854, 0.3192, 0.7001], ["Al", 0.4893, 0.0164, 0.5935], ["O", 0.7894, 0.1065, 0.8166], ["O", 0.4736, 0.542, 0.5219], ["P", 0.6331, 0.3781, 0.628], ["O", 0.0337, 0.2249, 0.5504], ["O", 0.1975, 0.463, 0.9468], ["Al", 0.8205, 0.9047, 0.9313], ["O", 0.5005, 0.2559, 0.7709], ["O", 0.0629, 0.5024, 0.5039], ["O", 0.2268, 0.5256, 0.5632], ["O", 0.0229, 0.7274, 0.528], ["O", 0.0067, 0.9373, 0.7789], ["O", 0.7994, 0.2538, 0.6872]]}, "definitions": "The barrier for holes is the channel's valence edge less the insulator's, and that for electrons is the insulator's conduction edge less the channel's. By our own rule, the glass's valence edge passes over one filled level for every 20 anions, which in oxides usually puts it 0.2 to 0.7 eV under the highest, and with nitrogen can put it further. Its conduction edge passes over up to as many empty levels that are spread over fewer than ten atoms.", "run_times": ["r²SCAN and HSE06 on the channel's crystal in our DFT code (8 atoms): 52 s on 16 vCPUs (AMD EPYC).", "melt, quench and vibrations of the glass with PET-MAD, 6 runs (112 atoms): 2,508 to 2,716 s each on 4 vCPUs (AMD EPYC).", "r²SCAN relaxation of the glass in our DFT code, 6 runs (112 atoms): 93 to 296 s each on 16 vCPUs (AMD EPYC, Intel Xeon).", "levels of the glass in our DFT code, once with HSE06 and twice with dielectric-dependent PBE0, 6 runs (112 atoms): 156 to 320 s each on 16 vCPUs (AMD EPYC).", "melt and quench of the insulator on the channel with PET-MAD, 10 runs (279 atoms): 1,210 to 2,333 s each on 16 vCPUs (AMD EPYC).", "r²SCAN relaxation of the stack in our DFT code, 10 runs (279 atoms): 258 to 650 s each on 16 vCPUs (AMD EPYC, Intel Xeon)."]}